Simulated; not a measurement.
{"formula": "C16H32Cl2Ga2N2O2", "space_group": "P-1", "property": "electric field gradients and quadrupole couplings", "method": {"name": "r²SCAN+rVV10", "program": "dft", "known_error": "In our tests on 74 crystals, 83 quadrupole couplings of various elements lay typically 10% from the measured ones, and within 25% four times in five, though small ones can be far off."}, "notes": ["The gradients are for atoms at rest. Vzz is the tensor's principal value of largest size. A coupling is the size of eQVzz/h, for the isotope's tabulated quadrupole moment Q (Stone, IAEA, INDC(NDS)-0833, 2021). A site's number counts its element's sites in the structure's order.", "Our tests had no ²H, and no ¹⁴N in a molecule. Where water or a CH₃, NH₃ or NH₄ group turns, a measured coupling is an average, and can be far smaller.", "The remaining notes are on the crystal's structure and ground state.", "In a crystal of molecules, the gap in r²SCAN+rVV10 was typically 35 to 45% narrower than by G₀W₀ in our tests."], "caution": "Some of these results are doubtful; see the notes after them.", "structure": {"cell": {"a": 6.752, "b": 7.148, "c": 11.464, "alpha": 81.4, "beta": 87.57, "gamma": 76.3}, "sites": [["N", "2i", 0.071, 0.2333, 0.439], ["H", "2i", 0.0595, 0.7699, 0.1214], ["H", "2i", 0.0849, 0.8617, 0.4103], ["H", "2i", 0.1374, 0.3417, 0.7211], ["H", "2i", 0.1448, 0.271, 0.0624], ["H", "2i", 0.1739, 0.0181, 0.5769], ["H", "2i", 0.2119, 0.2145, 0.4005], ["H", "2i", 0.1565, 0.839, 0.7532], ["H", "2i", 0.1539, 0.8657, 0.9034], ["H", "2i", 0.2602, 0.5906, 0.0698], ["H", "2i", 0.2778, 0.5609, 0.462], ["H", "2i", 0.3135, 0.7341, 0.1717], ["H", "2i", 0.3515, 0.2625, 0.9606], ["H", "2i", 0.2307, 0.6317, 0.8604], ["H", "2i", 0.2954, 0.0449, 0.0329], ["H", "2i", 0.3426, 0.7006, 0.5617], ["H", "2i", 0.3726, 0.4463, 0.6031], ["Ga", "2i", 0.4822, 0.1857, 0.1745], ["C", "2i", 0.0165, 0.4682, 0.6935], ["C", "2i", 0.0325, 0.0792, 0.528], ["C", "2i", 0.0652, 0.6076, 0.6036], ["C", "2i", 0.1688, 0.5122, 0.2464], ["C", "2i", 0.1997, 0.6616, 0.1462], ["C", "2i", 0.2999, 0.1929, 0.0441], ["C", "2i", 0.2768, 0.5768, 0.5554], ["C", "2i", 0.2371, 0.784, 0.8362], ["O", "2i", 0.3205, 0.3664, 0.2763], ["Cl", "2i", 0.4772, 0.9236, 0.316]], "relaxed_in": "r²SCAN+rVV10", "starting_structure": "a measured one from the Crystallography Open Database"}, "values": {"sites": {"N": {"Vzz_1e21_V_per_m2": -5.37, "asymmetry": 0.61, "isotope": "14N", "quadrupole_coupling_size_MHz": 2.65, "highest_NQR_line_MHz": 2.39}, "H1": {"Vzz_1e21_V_per_m2": 2.81, "asymmetry": 0.04, "isotope": "2H", "quadrupole_coupling_size_MHz": 0.194, "highest_NQR_line_MHz": 0.148}, "H2": {"Vzz_1e21_V_per_m2": 2.67, "asymmetry": 0.07, "isotope": "2H", "quadrupole_coupling_size_MHz": 0.184, "highest_NQR_line_MHz": 0.141}, "H3": {"Vzz_1e21_V_per_m2": 2.86, "asymmetry": 0.13, "isotope": "2H", "quadrupole_coupling_size_MHz": 0.198, "highest_NQR_line_MHz": 0.155}, "H4": {"Vzz_1e21_V_per_m2": 2.88, "asymmetry": 0.03, "isotope": "2H", "quadrupole_coupling_size_MHz": 0.199, "highest_NQR_line_MHz": 0.151}, "H5": {"Vzz_1e21_V_per_m2": 2.65, "asymmetry": 0.07, "isotope": "2H", "quadrupole_coupling_size_MHz": 0.183, "highest_NQR_line_MHz": 0.14}, "H6": {"Vzz_1e21_V_per_m2": 3.13, "asymmetry": 0.15, "isotope": "2H", "quadrupole_coupling_size_MHz": 0.216, "highest_NQR_line_MHz": 0.17}, "H7": {"Vzz_1e21_V_per_m2": 2.96, "asymmetry": 0.04, "isotope": "2H", "quadrupole_coupling_size_MHz": 0.204, "highest_NQR_line_MHz": 0.155}, "H8": {"Vzz_1e21_V_per_m2": 2.91, "asymmetry": 0.04, "isotope": "2H", "quadrupole_coupling_size_MHz": 0.201, "highest_NQR_line_MHz": 0.153}, "H9": {"Vzz_1e21_V_per_m2": 2.79, "asymmetry": 0.04, "isotope": "2H", "quadrupole_coupling_size_MHz": 0.193, "highest_NQR_line_MHz": 0.147}, "H10": {"Vzz_1e21_V_per_m2": 2.76, "asymmetry": 0.03, "isotope": "2H", "quadrupole_coupling_size_MHz": 0.191, "highest_NQR_line_MHz": 0.145}, "H11": {"Vzz_1e21_V_per_m2": 2.68, "asymmetry": 0.03, "isotope": "2H", "quadrupole_coupling_size_MHz": 0.185, "highest_NQR_line_MHz": 0.14}, "H12": {"Vzz_1e21_V_per_m2": 2.88, "asymmetry": 0.04, "isotope": "2H", "quadrupole_coupling_size_MHz": 0.199, "highest_NQR_line_MHz": 0.151}, "H13": {"Vzz_1e21_V_per_m2": 2.89, "asymmetry": 0.04, "isotope": "2H", "quadrupole_coupling_size_MHz": 0.2, "highest_NQR_line_MHz": 0.152}, "H14": {"Vzz_1e21_V_per_m2": 2.92, "asymmetry": 0.04, "isotope": "2H", "quadrupole_coupling_size_MHz": 0.202, "highest_NQR_line_MHz": 0.153}, "H15": {"Vzz_1e21_V_per_m2": 2.76, "asymmetry": 0.05, "isotope": "2H", "quadrupole_coupling_size_MHz": 0.191, "highest_NQR_line_MHz": 0.145}, "H16": {"Vzz_1e21_V_per_m2": 2.77, "asymmetry": 0.06, "isotope": "2H", "quadrupole_coupling_size_MHz": 0.191, "highest_NQR_line_MHz": 0.146}, "Ga": {"Vzz_1e21_V_per_m2": -23.6, "asymmetry": 0.46, "isotope": "69Ga", "quadrupole_coupling_size_MHz": 97.5, "highest_NQR_line_MHz": 50.4}, "C1": {"Vzz_1e21_V_per_m2": -0.57, "asymmetry": 0.22}, "C2": {"Vzz_1e21_V_per_m2": 3.08, "asymmetry": 0.51}, "C3": {"Vzz_1e21_V_per_m2": 4.22, "asymmetry": 0.63}, "C4": {"Vzz_1e21_V_per_m2": 4.1, "asymmetry": 0.87}, "C5": {"Vzz_1e21_V_per_m2": 0.68, "asymmetry": 0.51}, "C6": {"Vzz_1e21_V_per_m2": -0.66, "asymmetry": 0.25}, "C7": {"Vzz_1e21_V_per_m2": 1.06, "asymmetry": 0.76}, "C8": {"Vzz_1e21_V_per_m2": -0.79, "asymmetry": 0.18}, "O": {"Vzz_1e21_V_per_m2": -13.3, "asymmetry": 0.84, "isotope": "17O", "quadrupole_coupling_size_MHz": 8.21, "highest_NQR_line_MHz": 2.23}, "Cl": {"Vzz_1e21_V_per_m2": 11.3, "asymmetry": 0.15, "Vzz_axis": "towards a neighbouring Ga", "isotope": "35Cl", "quadrupole_coupling_size_MHz": 22.4, "highest_NQR_line_MHz": 11.2}}}, "ground_state": {"method": "r²SCAN+rVV10", "program": "dft", "energy_above_hull_meV_per_atom": 143, "magnetic_order": "none"}, "notes_on_the_results": {"notes": ["By Löwdin's projections, Cl's p orbital along the axis of Vzz holds 1.71 electrons, and the two across it 1.92 each on average. These counts move charge from anions to cations, so they compare only between sites with like neighbours, and to about 0.03 electron. In our tests such counts followed large changes of a gradient, but not always those of about 10%.", "Where the asymmetry is near 1, Vzz's sign and axis say little.", "The remaining notes are on the crystal's structure and ground state.", "Its volume ends 7% smaller than in the measured structure from which it began. The calculation leaves out thermal and zero-point expansion."]}, "run_times": {"this_property": ["r²SCAN+rVV10 single point with electric field gradients (56 atoms, 90 k-points): 30 s on 16 vCPUs (AMD EPYC).", "r²SCAN+rVV10 single point (56 atoms, 90 k-points): 37 s on 16 vCPUs (AMD EPYC).", "Together these used 18 vCPU-minutes."]}}